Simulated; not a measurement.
{"formula": "Ba2YAg5S6", "space_group": "C2/m", "property": "vacancy", "of": {"defect": "Ag vacancy", "site": ["Ag", "2a", 0, 0, 0], "charge": 0}, "method": {"name": "r²SCAN supercell, relaxed in a fixed cell", "program": "dft", "known_error": "In 25 pure metals the vacancy's energy was 0.3 eV from the measured one on average and up to 1.1 eV off, and five vacancies other than O's in compounds with a gap were 0.2 to 1.1 eV too low; no alloy or metallic compound was checked, and of magnetic compounds only two oxides, whose O vacancies were 0.3 and 0.9 eV too high."}, "notes": ["It is in a supercell of 70 atoms that repeats every 11.2 Å.", "In the compound the chemical potential of Ag is at most its element's, and wherever it is lower, the vacancy costs less by as much.", "This functional tends to spread holes that may really be localised, with a distortion and a deep level, and no starting structure was made to localise a single one.", "Only the neutral defect was calculated, though in a crystal with a gap a charged one may cost less.", "An element's sites are numbered in the order in which the structure lists them.", "The remaining notes are on the crystal's structure and ground state.", "r²SCAN puts Cu's and Ag's filled d levels too high, so such a compound's gap is typically 0.6 to 1.1 eV too narrow, and can close."], "caution": "Some of these results are doubtful; see the notes after them.", "values": {"formation_energy_with_its_atom_put_in_its_element_eV": 0.66, "the_same_with_no_atom_moved_eV": 1.1, "element_as": "fcc Ag (space group Fm-3m)", "change_of_net_moment_muB": null}, "structure": {"cell": {"a": 13.948, "b": 4.183, "c": 11.218, "beta": 95.14}, "sites": [["Ag", "2a", 0, 0, 0], ["Ag", "4i", 0.0185, 0, 0.2522], ["Ag", "4i", 0.3557, 0, 0.0419], ["Ba", "4i", 0.2537, 0, 0.7036], ["Y", "2d", 0, 0.5, 0.5], ["S", "4i", 0.1253, 0, 0.4527], ["S", "4i", 0.1586, 0, 0.1007], ["S", "4i", 0.4126, 0, 0.2673]], "relaxed_in": "r²SCAN", "starting_structure": "a calculated one from the Materials Project"}, "ground_state": {"method": "r²SCAN", "program": "dft", "energy_above_hull_meV_per_atom": 0, "magnetic_order": "none"}, "notes_on_the_results": {"notes": ["Of the sites that DFT relaxed, the cheapest is Ag1.", "Relaxing moves the nearest atoms: 2 S by 0.09 Å inwards; 2 Ag by 0.48 Å inwards. The distances that shorten by 0.4 Å or more, to under 3.6 Å, are 4 Ag–Ag from 3.76 to 3.19 Å.", "It has no moment in this cell, where both spins share an odd number of electrons equally, though a lone vacancy would have at least one unpaired. The crystal's gap in r²SCAN is 1.63 eV, and the vacancy leaves 1.0 holes in the valence band or near it. Electrons or holes crowd the band of so small a cell, and an estimate of that, 0.08 eV, has been taken off the energy.", "A learned potential (PET-OMat) gave DFT its first guesses, and found no other low minimum by pushing the atoms around this vacancy. From the undistorted crystal, DFT reached the same energy. Also relaxed: Ag3, 0.15 eV higher (its largest move is Ag's 0.24 Å); Ag2, 0.22 eV higher (its largest move is Ag's 0.32 Å)."]}, "run_times": {"this_property": ["The learned potential PET-OMat, relaxations of a supercell with a vacancy (69 atoms, 3 defect positions): 82 s on 16 vCPUs (AMD EPYC).", "r²SCAN relaxation in a fixed cell, 6 runs (5 k-points): from 20 s (69 atoms, 6 steps) to 36 s (69 atoms, 7 steps) on 16 vCPUs (AMD EPYC), summing to 2.9 min.", "r²SCAN single point, 15 runs (69 atoms): from 14 s (5 k-points) to 54 s (5 k-points, spin-polarised) on 16 vCPUs (AMD EPYC), summing to 8.7 min.", "r²SCAN single point, 2 runs (14 atoms): 9 s (25 k-points) and 14 s (60 k-points) on 4 vCPUs (AMD EPYC).", "Together these used 3.5 vCPU-hours.", "Its runs, timed or not, include those on the perfect crystal, but not any shared ones behind its element's energy."]}}